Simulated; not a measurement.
{"formula": "Ag5SeF2", "space_group": "Cm", "property": "relaxed structure and formation energy", "method": {"name": "r²SCAN", "program": "dft", "known_error": "On compounds other than oxides and halides in our tests, it missed measured formation enthalpies by 0.06 eV per atom and volumes by 1.6% on average. Its competing phases and elements may have used any of our builds. Put on one zero, their energies agreed within 0.13 meV per atom in nine of ten, but about one magnetic run in fifty ended in another state."}, "notes": ["The hull is built from a list of measured and predicted phases of these elements, in the same method. Most of those were relaxed by a learned potential and then loosely by DFT, which in a few left the potential's cell as it was.", "In our tests the cohesive energies of 22 transition metals missed by 0.4 eV per atom on average, and a compound carries its elements' errors in proportion.", "The states at the Fermi level are averaged over about 0.1 eV.", "A label such as Ag1 counts that element's sites, in the structure's order.", "The formation energy is relative to fcc Ag, trigonal Se and F₂ molecules.", "Our list of phases has no other structure of this formula, so none was compared."], "values": {"formation_energy_eV_per_atom": -0.6, "energy_above_hull_meV_per_atom": 76, "cohesive_energy_eV_per_atom": 2.93, "band_gap_eV": 0.0, "states_at_fermi_level_per_eV_per_atom": 0.2, "unenhanced_sommerfeld_coefficient_mJ_per_K2_per_mol_of_atoms": 0.46, "density_g_per_cm3": 8.04, "volume_Å3_per_atom": 16.93, "magnetic_order": "none", "dimensions_of_bonding": 3, "is_polar": true, "nearest_neighbours_Å": {"Ag–F": 2.34, "Ag–Se": 2.74}, "neighbours": {"Ag1": "2 F at 2.37 Å (73° apart), 7 Ag at 2.69 to 3.18 Å and 1 Se at 3.10 Å [2 more F at 3.04 Å]", "Ag2": "2 F at 2.34 Å (74° apart), 7 Ag at 2.77 to 3.18 Å and 2 Se at 2.93 and 3.37 Å [2 more Se at 4.02 Å]", "Ag3": "2 F at 2.40 Å (72° apart), 4 Ag (1 at 2.69, 2 at 2.85 and 1 at 3.02 Å) and 2 Se at 2.82 and 2.85 Å", "Ag4": "1 F at 2.45 Å, 2 Se at 2.74 and 2.79 Å and 7 Ag at 2.77 to 3.15 Å", "Se": "9 Ag at 2.74 to 3.37 Å", "F": "4 Ag at 2.34 to 2.45 Å"}, "lowest_mixture_of_other_formulas": [{"formula": "Ag3SeF", "space_group": "P2_1/c", "share_of_atoms": 0.625, "formation_energy_eV_per_atom": -0.573, "structure_is_from": "OQMD"}, {"formula": "Ag2F", "space_group": "P-3m1", "share_of_atoms": 0.375, "formation_energy_eV_per_atom": -0.847, "structure_is_from": "the Materials Project"}], "energy_above_that_mixture_meV_per_atom": 76}, "structure": {"cell": {"a": 6.294, "b": 8.029, "c": 5.631, "beta": 107.8}, "sites": [["Ag", "2a", 0, 0, 0], ["Ag", "2a", 0.1612, 0, 0.5173], ["Ag", "2a", 0.5663, 0, 0.9755], ["Ag", "4b", 0.342, 0.2614, 0.3013], ["Se", "2a", 0.6203, 0, 0.4962], ["F", "4b", 0.2429, 0.1757, 0.8642]], "relaxed_in": "r²SCAN", "before_relaxation": {"source": "a calculated one from the Alexandria database", "space_group": "P1", "cell": {"a": 4.799, "b": 5.424, "c": 5.588, "alpha": 95.88, "beta": 97.23, "gamma": 90.23}, "sites": [["Ag", "1a", 0, 0, 0], ["Ag", "1a", 0.001, 0.3932, 0.4109], ["Ag", "1a", 0.4654, 0.7894, 0.7942], ["Ag", "1a", 0.4994, 0.3042, 0.9899], ["Ag", "1a", 0.5616, 0.9305, 0.3023], ["Se", "1a", 0.9915, 0.4988, 0.9208], ["F", "1a", 0.0819, 0.9534, 0.502], ["F", "1a", 0.5052, 0.533, 0.4386]]}}, "notes_on_the_results": {"notes": ["DFT reaches this structure both by itself and after a learned potential has taken the relaxation's first steps. No distortion of lower symmetry was looked for, except any that an order of spins or orbitals brings, so the crystal may be unstable against one.", "The crystal's relaxation began in space group P1 with 8 atoms in the primitive cell, and ended within 0.03 Å of the higher symmetry of space group Cm.", "Through its 1 to 2 Se and 1 to 2 F, each Ag shares faces with 0 to 2 Ag, edges with 0 to 3 Ag, and corners with 9 to 17 Ag (Ag–Se/F–Ag 53 to 176°).", "No lower state came from starting with parallel spins."]}, "run_times": {"relaxation_and_ground_state": ["The learned potential PET-MAD, first guess at the structure, which DFT may not use (8 atoms): 16 s on 4 vCPUs (AMD EPYC).", "r²SCAN single point, 3 runs (8 atoms): from 17 s (60 k-points, spin-polarised) to 32 s (245 k-points, light settings) on 4 vCPUs, summing to 69 s.", "r²SCAN single point, 2 runs (8 atoms, 245 k-points, spin-polarised, light settings): 12 to 25 s each on 16 vCPUs.", "r²SCAN relaxation, 6 runs (8 atoms): from 13 s (120 k-points, 7 steps) to 3.0 min (700 k-points, 8 steps) on 16 vCPUs, summing to 5.1 min.", "r²SCAN single point with band energies (8 atoms, 392 k-points, bands at 894 k-points): 24 s on 16 vCPUs (AMD EPYC).", "Together these used 1.7 vCPU-hours."]}}